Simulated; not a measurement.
{"formula": "C10H10LiNO3", "space_group": "C2", "property": "electronic permittivity and Born charges", "method": {"name": "HSE06 perturbation theory, with the ions held, on the structure from r²SCAN+rVV10", "program": "dft", "known_error": "In our tests of HSE06 on 19 crystals without moments, the electronic permittivity was typically 2% from the measured one, and at worst 35% too low, but no tested crystal was molecular or hydrogen-bonded."}, "notes": ["The indices and the reflectance, at normal incidence, hold well below the gap and above the vibrations, and the polarisability is by Clausius and Mossotti's relation. A single permittivity is a mean over directions, and the single index and the reflectance follow from the mean electronic permittivity. The principal indices are listed lowest first, and the birefringence is their spread.", "Tensors have x along a and y in the plane of a and b, and a Born tensor is that of the atom at its site's listed position, with a row for each direction of the field. An element's sites are numbered in the structure's order.", "The structure's stability wasn't tested in HSE06.", "The remaining notes are on the crystal's structure and ground state.", "The gap in r²SCAN+rVV10 is typically 20 to 30% too narrow, by our tests."], "values": {"electronic_permittivity": 2.83, "refractive_index": 1.68, "principal_refractive_indices": [1.55, 1.715, 1.77], "birefringence": 0.221, "reflectance_below_the_gap": 0.064, "electronic_polarisability_Å3_per_formula_unit": 20.5, "electronic_permittivity_tensor": [[2.72, 0, 0.36], [0, 2.94, 0], [0.36, 0, 2.81]], "born_charges_e": [{"site": "Li", "mean": 1.24, "tensor": [[1.09, -0.14, 0.11], [0.14, 1.13, -0.05], [0, -0.13, 1.49]]}, {"site": "C1", "mean": -0.07, "tensor": [[-0.14, 0.16, -0.02], [0.11, -0.07, 0.01], [-0.14, 0.09, -0.01]]}, {"site": "C2", "mean": 0.33, "tensor": [[0.44, 0.57, -0.17], [0.51, 0.44, 0.08], [-0.03, 0.35, 0.1]]}, {"site": "C3", "mean": 1.79, "tensor": [[1.71, -0.36, 0.99], [-0.64, 2.45, -0.11], [1.06, 0.09, 1.2]]}, {"site": "C4", "mean": 0.22, "tensor": [[-0.07, -0.35, -0.4], [-0.16, 0.32, 0.74], [-0.01, 0.15, 0.42]]}, {"site": "C5", "mean": -0.64, "tensor": [[-0.73, 0.54, 0.15], [0.47, -1.01, -0.06], [0.06, 0.01, -0.16]]}, {"site": "C6", "mean": 1.18, "tensor": [[1.19, 0.86, 1.08], [1.08, 1.49, 1.07], [0.5, 0.21, 0.86]]}, {"site": "C7", "mean": -0.27, "tensor": [[-0.25, -0.08, 0.08], [-0.35, -0.03, -0.16], [-0.48, 0.49, -0.53]]}, {"site": "C8", "mean": 0.36, "tensor": [[0.41, -0.44, 0.76], [-0.67, 0.36, -0.8], [0.24, -0.02, 0.32]]}, {"site": "C9", "mean": -0.95, "tensor": [[-0.95, -0.79, -0.53], [-0.95, -1.27, -0.45], [-0.12, 0.01, -0.64]]}, {"site": "C10", "mean": 0.89, "tensor": [[0.43, 0.21, 0.14], [-0.05, 0.37, -0.61], [0.7, 0.3, 1.87]]}, {"site": "O1", "mean": -1.42, "tensor": [[-1.02, 0.16, -0.24], [-0.02, -2.16, -0.23], [-0.33, -0.19, -1.08]]}, {"site": "O2", "mean": -1.31, "tensor": [[-0.82, -0.1, -0.13], [0.06, -0.8, 0.51], [-0.34, -0.03, -2.31]]}, {"site": "O3", "mean": -1.56, "tensor": [[-1.75, 0.43, -0.7], [0.85, -1.58, 0.54], [-0.67, 0.35, -1.36]]}, {"site": "N", "mean": -0.83, "tensor": [[-0.85, -0.26, -0.96], [-0.57, -0.71, -0.9], [-0.24, 0.07, -0.93]]}, {"site": "H1", "mean": 0.04, "tensor": [[-0.02, -0.17, 0.03], [-0.15, 0.07, -0.07], [0, -0.13, 0.07]]}, {"site": "H2", "mean": 0.03, "tensor": [[0.15, -0.02, 0.07], [-0.04, -0.04, 0.01], [0.09, 0.08, -0.03]]}, {"site": "H3", "mean": 0.1, "tensor": [[0.05, 0.06, -0.04], [0.07, 0.13, -0.01], [-0.03, -0.01, 0.12]]}, {"site": "H4", "mean": 0.0, "tensor": [[-0.01, 0.07, -0.06], [0.03, 0.07, 0.11], [-0.06, 0.1, -0.06]]}, {"site": "H5", "mean": 0.06, "tensor": [[0.05, 0.16, -0.06], [0.14, 0.04, 0.09], [-0.02, 0.07, 0.1]]}, {"site": "H6", "mean": 0.08, "tensor": [[0.22, 0.04, -0.08], [0.11, 0.09, -0.01], [-0.04, -0.01, -0.08]]}, {"site": "H7", "mean": 0.44, "tensor": [[0.42, 0.08, -0.03], [0.09, 0.49, -0.06], [-0.05, -0.09, 0.43]]}, {"site": "H8", "mean": 0.1, "tensor": [[0.13, -0.01, 0.03], [-0.02, 0.06, 0.09], [-0.01, 0.08, 0.12]]}, {"site": "H9", "mean": 0.11, "tensor": [[0.18, 0.08, 0], [0.07, 0.08, -0.11], [-0.03, -0.07, 0.06]]}, {"site": "H10", "mean": 0.08, "tensor": [[0.13, 0.03, 0], [0.06, 0.07, -0.09], [-0.05, -0.11, 0.04]]}]}, "structure": {"cell": {"a": 14.362, "b": 5.045, "c": 13.557, "beta": 112.73}, "sites": [["Li", "4c", 0.1913, 0.0058, 0.01], ["C", "4c", 0.0045, 0.2224, 0.7492], ["C", "4c", 0.0043, 0.3752, 0.1583], ["C", "4c", 0.0959, 0.5121, 0.9105], ["C", "4c", 0.127, 0.7083, 0.626], ["C", "4c", 0.1297, 0.524, 0.549], ["C", "4c", 0.154, 0.6041, 0.2873], ["C", "4c", 0.1943, 0.6949, 0.7305], ["C", "4c", 0.2018, 0.3278, 0.5792], ["C", "4c", 0.2271, 0.8093, 0.3145], ["C", "4c", 0.2297, 0.9953, 0.2347], ["O", "4c", 0.0952, 0.7571, 0.9217], ["O", "4c", 0.166, 0.9824, 0.138], ["O", "4c", 0.1716, 0.3619, 0.9506], ["N", "4c", 0.0844, 0.5733, 0.1921], ["H", "4c", 0.0219, 0.2341, 0.1064], ["H", "4c", 0.0239, 0.3532, 0.6958], ["H", "4c", 0.0637, 0.0756, 0.7824], ["H", "4c", 0.0652, 0.1162, 0.2963], ["H", "4c", 0.0709, 0.8655, 0.6022], ["H", "4c", 0.075, 0.5366, 0.4675], ["H", "4c", 0.0871, 0.7145, 0.1378], ["H", "4c", 0.1556, 0.4659, 0.3493], ["H", "4c", 0.1926, 0.8372, 0.7898], ["H", "4c", 0.2055, 0.1828, 0.5214]], "relaxed_in": "r²SCAN+rVV10", "starting_structure": "a measured one from the Crystallography Open Database"}, "ground_state": {"method": "r²SCAN+rVV10", "program": "dft", "energy_above_hull_meV_per_atom": 158, "magnetic_order": "none"}, "notes_on_the_results": {"notes": ["Light that passes straight through the layers has indices of 1.636 and 1.715, which differ by 0.079.", "The remaining notes are on the crystal's structure and ground state.", "Its volume ends 5% smaller than in the measured structure from which it began. The calculation leaves out thermal and zero-point expansion."]}, "run_times": {"this_property": ["HSE06 single point (50 atoms, 15 k-points): 54 s on 16 vCPUs (Intel Xeon).", "HSE06 DFPT permittivity and Born charges with their ground state (50 atoms, 15 k-points, further k-points of its own for the field's response): 2.0 min on 32 vCPUs (Intel Xeon).", "Together these used 78 vCPU-minutes."]}}